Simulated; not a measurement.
{"formula": "Y2Ir3Ge4", "space_group": "Cmce", "property": "optical response and colour of a metal", "method": {"name": "r²SCAN", "program": "dft", "known_error": "In our tests on 21 metals, its reflectance near 633 nm missed the measured one by 4 percentage points in the median, but by 19 to 28 in copper, TiN and AuAl₂, and in an earlier test by 38 in VN."}, "notes": ["The spectrum is that of independent particles, without local fields or spin–orbit coupling. The free electrons' damping isn't calculated, but taken as 0.1 eV. The transitions between bands are smeared by 0.1 eV, and their lifetimes, which would smooth peaks and dips, are left out.", "A reflectance is a flat surface's at normal incidence, and the colour is that of its mirror reflection in daylight. They and ε are means over polarisations. The film is free-standing and has that mean ε, and the sunlight is AM1.5G. The sphere is far smaller than the wavelength, and a value for a range is a mean over photon energy.", "The lowest plasmon is taken as the first energy at which ε₁ rises through zero with an ε₂ under 2, or under 5 if that zero is sharp. The strongest peak of energy loss can lie far higher. Over 8 eV ε₁ often grazes zero, so the plasmon can be many eV wide, and another zero could have counted. Its energy hasn't been tested against measurement."], "structure": {"cell": {"a": 5.697, "b": 14.869, "c": 7.383}, "sites": [["Y", "8f", 0, 0.1105, 0.4093], ["Ir", "4a", 0, 0, 0], ["Ir", "8e", 0.25, 0.2736, 0.25], ["Ge", "8e", 0.25, 0.4411, 0.25], ["Ge", "8f", 0, 0.1817, 0.0296]], "relaxed_in": "r²SCAN", "starting_structure": "a calculated one from the Alexandria database"}, "values": {"unscreened_plasma_energy_of_free_electrons_eV": 3.4, "least_unscreened_plasma_energy_over_polarisations_eV": 3.1, "polarisation_of_plasmon_and_onset": "along c", "lowest_plasmon_eV": 18.13, "interband_onset_eV": null, "reflectance_percent": {"450 nm": 44, "550 nm": 45, "633 nm": 48, "650 nm": 49}, "permittivity_at_633_nm": {"ε1": 3.0, "ε2": 15}, "interband_ε2": {"0.5 eV": 47, "0.75 eV": 36, "1 eV": 31, "1.25 eV": 24, "1.5 eV": 20, "2 eV": 14, "3 eV": 12, "5 eV": 11}, "colour_CIELAB": {"L*": 73, "a*": 1, "b*": 2, "C*": 2}, "sunlight_absorbed_by_an_opaque_piece_percent": 47, "daylight_through_a_10_nm_film_percent": 30, "width_of_hyperbolic_range_eV": 0.0, "absorption_of_a_small_sphere_in_water_um2_per_um3": {"400 to 700 nm": 15, "700 to 1350 nm": 5.7}, "mean_interband_ε2_from_800_to_2500_nm": 30}, "ground_state": {"method": "r²SCAN", "program": "dft", "energy_above_hull_meV_per_atom": 58, "magnetic_order": "none"}, "notes_on_the_results": {"notes": ["The free electrons' plasma energy is 3.40 eV (3.2 along a, 3.1 along b and 3.9 along c). The plasmon is given for light polarised along c, where the crystal conducts best. That polarisation's ε₁ first rises through zero at 2.10 eV, but with an ε₂ of 12 that is too damped to count as a plasmon. The lowest zero that is sharp, or has little loss, is the plasmon at 18.13 eV.", "Up to 8 eV, the mean ε₂ of the transitions between bands has a local peak of 13 at 4.2 eV. For light polarised along c, the ε₂ of the transitions between bands is already over 1 at 0.3 eV, the lowest energy that is looked at, so no onset is given. A clear window, in which it stays under 1 just above the plasmon, is looked for only where the plasmon lies under 5 eV.", "At 633 nm, by axis, ε is 1.9 + 15i along a, 10 + 17i along b and −2.9 + 12i along c. Depending on the polarisation, it reflects 47% along a, 45% along b and 51% along c, a contrast of 6 points.", "The absorption of a small sphere of it in water has no strong, clear peak between 0.5 and 5 eV, but rises to 41 μm² per μm³ by 5 eV. The sphere's plasmon needs ε₁ near −3.5 and a small ε₂.", "From 5.36 eV to 6.67 eV, ε₁ is negative for one polarisation and positive for another, and that is the widest of several such stretches. But to count as hyperbolic it has to be larger in size than ε₂ in both, and no such range is 0.05 eV wide. Within that stretch it comes nearest at 5.68 eV, where ε is 0.96 + 11i along a, 2.8 + 10i along b and −1.2 + 11i along c."]}, "run_times": {"this_property": ["r²SCAN single point with independent-particle optics (18 atoms, 216 k-points, 108-point k-mesh for the optics, 272 bands, k·p interpolation between the k-points): 79 s on 16 vCPUs (Intel Xeon)."]}}